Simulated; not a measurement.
{"formula": "Y4N2Se2S", "space_group": "C2/m", "property": "phonon spectrum", "method": {"name": "harmonic phonons by finite displacements in r²SCAN", "program": "The DFT code for the forces and phonopy 4.13 for the interpolation, with our own scripts for the force constants and sums", "known_error": "In our tests of r²SCAN on insulators without moments, the highest optical frequency at Γ, without any longitudinal shift, was typically 1.3% from the measured one (91 crystals) and the entropy at 298 K 1.2% (62), with nine in ten within about 6 and 4%, but one soft polar mode was 30% too low."}, "notes": ["The force constants are from frozen waves at 6 distinct wavevectors, on a superlattice that is at least 7 Å across.", "The LO–TO splitting is from Born charges and ε∞ found by perturbation theory with r²SCAN.", "The optical frequencies at Γ are without the shift of the longitudinal modes.", "On a superlattice under 10 Å across the displacements may be off by 5% or more, since it has few of the long waves on which they rest.", "The sums over the modes are given whether or not the crystal survives to each temperature, and leave out anharmonicity and thermal expansion.", "An instability between the calculated wavevectors could be missed, as could a weak one to a uniform strain.", "The Debye temperature is that of a Debye spectrum with the same mean frequency, and can lie far from the usual one, which rests on the sound waves.", "The dispersion's lines are in the reciprocal axes of the conventional cell, and run from Γ up to the wave that doubles the primitive cell. A point with * is interpolated, which is least sure for the lowest branches, and can make a real mode imaginary. At ζ = 0 the longitudinal modes have their shift for that direction. On a superlattice under 10 Å across, a low mode with * can be off by half or more, as one was in our test of HfVGe.", "Wavevectors q are in the reciprocal axes of the conventional cell.", "The remaining notes are on the crystal's structure and ground state.", "The gap in r²SCAN is typically 20 to 30% too narrow, by our tests."], "structure": {"cell": {"a": 13.254, "b": 3.905, "c": 10.077, "beta": 129.8}, "sites": [["Y", "4i", 0.241, 0, 0.3561], ["Y", "4i", 0.4415, 0, 0.1438], ["N", "4i", 0.3531, 0, 0.6403], ["Se", "4i", 0.165, 0, 0.7725], ["S", "2a", 0, 0, 0]], "relaxed_in": "r²SCAN", "starting_structure": "a calculated one, made by putting other elements into a structure from the Materials Project or the Crystallography Open Database and relaxing it with the learned potential PET-OMat"}, "values": {"has_imaginary_modes": false, "highest_frequency_cm-1": 694, "optical_frequencies_at_gamma_cm-1": [86, 90, 95, 110, 114, 145, 148, 160, 164, 169, 175, 192, 217, 227, 228, 236, 258, 267, 351, 394, 410, 477, 580, 658], "highest_longitudinal_frequency_at_gamma_cm-1": 694, "frequencies_at_zone_boundary_cm-1": {"q = (0, 0, 1/2)": [45, 59, 65, 66, 77, 96, 104, 122, 150, 158, 159, 165, 167, 171, 196, 196, 224, 237, 248, 248, 301, 354, 389, 408, 480, 661, 676], "q = (1, 0, 1/2)": [48, 69, 73, 90, 90, 94, 103, 123, 124, 132, 148, 166, 169, 176, 181, 227, 230, 237, 244, 270, 271, 351, 398, 410, 516, 600, 668], "q = (1, 0, 0)": [68, 87, 89, 89, 89, 92, 97, 105, 122, 143, 145, 167, 171, 174, 196, 205, 233, 238, 242, 246, 301, 353, 400, 408, 504, 604, 684], "q = (1/2, 1/2, 0)": [75, 85, 103, 110, 113, 120, 138, 145, 152, 157, 164, 167, 185, 191, 198, 219, 222, 240, 245, 254, 269, 392, 399, 447, 455, 618, 621], "q = (1/2, 1/2, 1/2)": [77, 86, 105, 110, 118, 127, 136, 143, 145, 158, 159, 169, 185, 190, 200, 214, 219, 237, 254, 254, 269, 394, 395, 453, 456, 615, 622]}, "dispersion_cm-1": {"(ζ, 0, 0)": {"ζ = 0": [0, 0, 0, 90, 95, 98, 110, 114, 148, 148, 160, 164, 169, 175, 201, 223, 227, 234, 235, 258, 271, 351, 394, 410, 490, 658, 676], "ζ = 1/2*": [49, 49, 71, 84, 92, 94, 109, 112, 126, 150, 161, 169, 171, 172, 188, 212, 232, 237, 241, 250, 287, 352, 393, 408, 500, 634, 679], "ζ = 1": [68, 87, 89, 89, 89, 92, 97, 105, 122, 143, 145, 167, 171, 174, 196, 205, 233, 238, 242, 246, 301, 353, 400, 408, 504, 604, 684]}, "(0, ζ, 0)": {"ζ = 0": [0, 0, 0, 86, 90, 95, 110, 117, 145, 148, 160, 169, 175, 177, 192, 217, 227, 228, 258, 258, 267, 394, 410, 465, 477, 580, 658], "ζ = 1/2*": [78, 85, 106, 107, 118, 125, 139, 143, 146, 156, 159, 169, 186, 189, 198, 220, 221, 243, 244, 255, 269, 393, 396, 448, 460, 618, 618], "ζ = 1": [68, 87, 89, 89, 89, 92, 97, 105, 122, 143, 145, 167, 171, 174, 196, 205, 233, 238, 242, 246, 301, 353, 400, 408, 504, 604, 684]}, "(0, 0, ζ)": {"ζ = 0": [0, 0, 0, 90, 95, 97, 110, 114, 145, 148, 160, 164, 169, 175, 193, 218, 227, 233, 235, 258, 298, 351, 394, 410, 478, 658, 681], "ζ = 1/4*": [25, 34, 51, 82, 84, 98, 104, 118, 149, 151, 159, 164, 168, 175, 194, 206, 226, 236, 240, 254, 299, 352, 391, 409, 479, 659, 679], "ζ = 1/2": [45, 59, 65, 66, 77, 96, 104, 122, 150, 158, 159, 165, 167, 171, 196, 196, 224, 237, 248, 248, 301, 354, 389, 408, 480, 661, 676]}}, "density_of_states": {"bin_width_cm-1": 40, "percent_of_modes": [0, 6, 18, 14, 18, 11, 11, 1, 0, 5, 5, 4, 1, 0, 1, 4, 2, 0]}, "mean_frequency_cm-1": 236, "mean_frequency_by_element_cm-1": {"Y": 169, "N": 471, "Se": 133, "S": 240}, "debye_temperature_of_the_mean_frequency_K": 452, "widest_gap_cm-1": 51, "branch_groups": [{"branches": 21, "range_cm-1": [0, 308], "kinetic_energy_percent": {"Y": 56, "Se": 28, "S": 14}}, {"branches": 4, "range_cm-1": [351, 529], "kinetic_energy_percent": {"N": 92}}, {"branches": 2, "range_cm-1": [580, 694], "kinetic_energy_percent": {"N": 95}}], "zero_point_energy_meV_per_atom": 43.8, "vibrational_free_energy_meV_per_atom": {"50 K": 43, "100 K": 41, "200 K": 25, "298 K": 1, "600 K": -116, "1000 K": -328}, "vibrational_entropy_J_per_K_mol_atoms": {"50 K": 2.4, "100 K": 8.8, "200 K": 20.0, "298 K": 28.3, "600 K": 44.5, "1000 K": 57.0}, "isochoric_heat_capacity_J_per_K_mol_atoms": {"50 K": 5.5, "100 K": 12.9, "200 K": 19.4, "298 K": 21.9, "600 K": 24.0, "1000 K": 24.6}, "isochoric_specific_heat_at_298_K_J_per_g_K": 0.343, "mean_on_site_force_constant_N_per_m": {"Y": 181, "N": 197, "Se": 95, "S": 114}, "rms_displacement_along_one_axis_at_298_K_Å": {"Y": 0.075, "N": 0.08, "Se": 0.093, "S": 0.079}, "rms_displacement_along_one_axis_at_0_K_Å": {"Y": 0.037, "N": 0.055, "Se": 0.043, "S": 0.049}, "rms_displacement_by_axis_at_298_K_Å": {"Y": {"a": 0.077, "b": 0.071, "c": 0.075}, "N": {"a": 0.087, "b": 0.077, "c": 0.082}, "Se": {"a": 0.082, "b": 0.077, "c": 0.089}, "S": {"a": 0.086, "b": 0.075, "c": 0.075}}}, "ground_state": {"method": "r²SCAN", "program": "dft", "energy_above_hull_meV_per_atom": 0, "magnetic_order": "none"}, "notes_on_the_results": {"notes": ["The zone's boundary is listed only where a wave doubles the cell. The softest mode there has 56% of its kinetic energy on Y and 32% on Se, and moves the atoms mostly along a. S moves furthest."]}, "run_times": {"this_property": ["r²SCAN single point, 21 runs (9 atoms, 128 k-points): 24 to 38 s each on 4 vCPUs (AMD EPYC), summing to 9.9 min.", "r²SCAN single point, 62 runs (18 atoms, 64 k-points): 10 to 20 s each on 16 vCPUs (AMD EPYC), summing to 15 min.", "r²SCAN DFPT permittivity and Born charges with their ground state (9 atoms, 81 k-points, further k-points of its own for the field's response): 17 s on 16 vCPUs (AMD EPYC).", "phonopy, phonon spectrum and thermal properties from given force constants (9 atoms): 3 s on 4 vCPUs (AMD EPYC).", "phonopy, phonon density of states from given force constants (9 atoms): 2 s on 4 vCPUs (AMD EPYC).", "phonopy, phonon dispersion from given force constants (9 atoms): 1 s on 4 vCPUs (AMD EPYC).", "Together these used 4.8 vCPU-hours."]}}